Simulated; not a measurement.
{"molecule": "InF3(PMe3)", "what": "The cross section and rate for the ionisation of trifluoro(trimethylphosphine)indium by electrons, with its polarisability, in the gas", "formula": "C3H9F3InP", "ligands": {"PMe3": "trimethylphosphine"}, "about": "Each species is calculated as one molecule in vacuum, in its lowest form found. Molecules are chosen to fill series, and some have never been made.", "series": ["The ions of MF3(PMe3), in the gas", "The ions of In(PMe3)X3, in the gas", "The ions of InF3L (L neutral), in the gas"], "method": {"structure": "The lowest form found of the neutral, a singlet, from starts that the learned potential OrbMol-v2 proposed. It was relaxed in ωB97X-D3(BJ), in PySCF.", "cross_section": "The binary-encounter-Bethe (BEB) model of Kim and Rudd (Phys. Rev. A 50, 3954), a formula with no fitted constant, on the binding and kinetic energies of Hartree–Fock orbitals from PySCF 2.15.1. Those are in def2-TZVP. The level with the largest share (94%) of the orbital that ωB97X-D3(BJ)'s ion lacks is moved to ωB97M-V's vertical ionisation energy, as is any that lies above that, and the others keep Hartree–Fock's energies, which are often too deep. The rates depend strongly on those levels, so they're rougher than the peak. It's the total over all the ions that a collision gives, but leaves out excitation followed by autoionisation. Orbitals of like energies are listed together. Atoms beyond Ne have that basis uncontracted, and SBKJC core potentials, after Huo and Kim (Chem. Phys. Lett. 319, 576). Ionisation from those cores is left out.", "on_G₀W₀'s_levels": "The same sum, on ωB97X-D3(BJ)'s orbitals in that basis, with their binding energies from PySCF's G₀W₀ (density-fitted, by analytic continuation), and with no level moved. Each estimates a band of the photoelectron spectrum, without spin–orbit coupling, though beyond about 20 eV a real band often breaks up into satellites. Levels that DFT puts deeper than 40 eV only keep DFT's energies, and are marked so. A level's make-up is Löwdin's, in the free atoms' orbitals.", "dipole_and_polarisability": "ωB97M-V without its VV10 term, in PySCF, with all electrons in x2c-TZVPPall and diffuse functions. The polarisability is the electronic part alone, from the dipole in small static fields."}, "checks_against_measurements": ["On 13 measured peak cross sections of main-group molecules (etchants, CO2 and halides of Si, Ga, Ge and Sn), BEB on Hartree–Fock's levels is off by a mean of 1.54 Å² (20.6%), and it misses the limits that were set beforehand (20% in values, 50% in their differences, and 85% of those with the right sign). Its mean signed error is -9.8%, and its largest is 3.71 Å². Its differences between related molecules are 38% off, and 10 of the 11 that are clearly not zero have the right sign. On those 13, BEB on G₀W₀'s levels is off by 22.7%, and misses the limits too. On 7 more (alcohols, oxides of nitrogen and C2H2), which are too few to judge, the two are off by 12.5% and 20.6%, or 16.1% and 19.5% with a rough value for SiMe4.", "The rates, and the cross sections away from the peak, aren't checked.", "On 240 measured photoelectron bands up to 20 eV, of 50 small closed-shell molecules with no metal (matched in order), G₀W₀ is off by a mean of 0.24 eV (1.6%) and at most 1.0 eV, which passes the limit of 3% that was set beforehand. On 58 measured first bands of closed shells, many with heavy atoms, G₀W₀ is off by a mean of 0.15 eV (1.3%) and at most 0.5 eV, which passes the limit of 3% that was set beforehand. Radicals' aren't checked.", "On 16 measured polarisabilities (of hydrides, halides, three metallocenes and OsO4), ωB97M-V is off by a mean of 0.31 Å³ (3.6%), which passes the limit of 6% that was set beforehand, as do its trends. It had no case like this one, so this counts as unchecked."], "vertical_ionisation_energy_eV": {"ωB97M-V": 10.63, "PBE0-D3(BJ)": 10.31, "r²SCAN-D4": 9.96, "B2GP-PLYP-D3(BJ)": 10.61}, "Hartree–Fock_orbitals_[binding_eV,kinetic_eV,electrons]": [[11.7, 36.3, 2, "moved to the ionisation energy"], [14.4, 32.1, 4], [14.6, 84.7, 4], [15.0, 82.9, 6], [15.5, 76.8, 6], [16.1, 27.8, 2], [16.6, 26.8, 4], [16.8, 64.1, 2], [17.4, 24.4, 4], [18.0, 25.7, 2], [21.3, 23.9, 2], [27.1, 34.2, 4], [28.1, 121.0, 10], [29.8, 27.1, 2], [39.9, 104.1, 6], [97.5, 89.5, 6], [144.7, 59.6, 2], [306.9, 435.9, 6], [712.8, 1013.4, 6]], "BEB_cross_section_Å²": {"12 eV": 0.147, "15 eV": 0.548, "20 eV": 3.37, "30 eV": 8.76, "50 eV": 14.4, "70 eV": 16.2, "100 eV": 16.7, "200 eV": 14.4, "500 eV": 9.05, "1000 eV": 5.66}, "its_peak": {"eV": 93, "Å²": 16.7}, "BEB_rate_coefficient_for_Maxwellian_electrons_m³_per_s": {"kT = 2 eV": {"value": 1.2e-16, "with_the_methods'_highest_and_lowest_ionisation_energies": [1.2e-16, 1.6e-16]}, "kT = 3 eV": {"value": 1.3e-15, "with_the_methods'_highest_and_lowest_ionisation_energies": [1.3e-15, 1.5e-15]}, "kT = 5 eV": {"value": 1.2e-14, "with_the_methods'_highest_and_lowest_ionisation_energies": [1.2e-14, 1.3e-14]}, "kT = 10 eV": {"value": 8.4e-14, "with_the_methods'_highest_and_lowest_ionisation_energies": [8.4e-14, 8.7e-14]}}, "on_G₀W₀'s_levels": {"G₀W₀_levels_[binding_eV,kinetic_eV,electrons,make-up]": [[10.9, 49.0, 2, "39% P 3p, 31% F 2p"], [12.6, 87.4, 6, "97% F 2p"], [12.8, 84.3, 4, "98% F 2p"], [13.3, 69.6, 2, "79% F 2p"], [13.5, 77.0, 4, "89% F 2p"], [13.6, 31.2, 4, "59% C 2p"], [15.1, 59.7, 2, "60% F 2p"], [15.2, 28.4, 2, "60% C 2p, 38% H 1s"], [15.7, 27.0, 4, "60% C 2p, 35% H 1s"], [16.4, 24.6, 4, "58% C 2p, 28% H 1s"], [16.8, 23.9, 2, "51% C 2p, 25% H 1s"], [19.4, 25.6, 2, "35% C 2p, 25% P 3s"], [24.3, 74.6, 4, "46% In 4d, 29% C 2s"], [24.4, 84.3, 4, "57% In 4d, 21% C 2s"], [24.5, 117.1, 6, "91% In 4d"], [26.0, 24.6, 2, "39% C 2s, 26% P 3s"], [33.9, 104.8, 6, "90% F 2s"], [85.1, 89.7, 6, "100% In 4p", "DFT's"], [128.2, 60.4, 2, "99% In 4s", "DFT's"], [280.9, 435.5, 6, "99% C 1s", "DFT's"], [671.3, 1012.9, 6, "100% F 1s", "DFT's"]], "BEB_cross_section_Å²": {"12 eV": 0.089, "15 eV": 1.16, "20 eV": 4.92, "30 eV": 11.2, "50 eV": 17.2, "70 eV": 19.1, "100 eV": 19.4, "200 eV": 16.5, "500 eV": 10.3, "1000 eV": 6.44}, "its_peak": {"eV": 90, "Å²": 19.5}, "BEB_rate_coefficient_for_Maxwellian_electrons_m³_per_s": {"kT = 2 eV": 1.7e-16, "kT = 3 eV": 2e-15, "kT = 5 eV": 1.7e-14, "kT = 10 eV": 1.1e-13}, "agreement": "Its first level, at 10.91 eV, is 3% above ωB97M-V's vertical ionisation energy. Its peak is 17% above that on Hartree–Fock's levels, and its rate at kT = 3 eV is 48% above theirs."}, "in_ωB97M-V": {"dipole_moment_D": 9.27, "mean_polarisability_Å³": 14.1}, "atoms_in_ωB97X-D3(BJ)_Å": "In 0.000 0.000 0.000; F -1.263 -0.898 -1.208; F 1.904 -0.220 -0.437; F -0.535 1.789 0.610; C 0.094 -3.145 1.793; P -0.181 -1.388 2.117; C 1.040 -0.897 3.356; C -1.800 -1.259 2.912; H 1.096 -3.276 1.358; H 0.011 -3.737 2.717; H -0.649 -3.494 1.060; H 2.046 -0.982 2.919; H 0.971 -1.530 4.254; H 0.871 0.154 3.631; H -2.574 -1.602 2.210; H -1.840 -1.864 3.830; H -1.997 -0.204 3.154", "run_times": ["ωB97X-D3(BJ) relaxations of a neutral species, with its vibrations, and its single points in four functionals and with spin–orbit coupling, and its ions at that structure, its Hartree–Fock orbitals and its dipole in small fields, in PySCF (17 atoms): 1,122 s on 8 vCPUs (AMD EPYC).", "ωB97X-D3(BJ) single points of a neutral and its cation, with the neutral's Hartree–Fock orbitals and G0W0 levels, in PySCF (17 atoms): 192 s on 8 vCPUs (AMD EPYC)."]}